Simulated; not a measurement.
{"material": "amorphous SiO₂/largely crystalline HfO₂ with an oxide layer of 50% Ga and 50% Sn", "family": "dipole layers between amorphous silica and largely crystalline hafnia", "design": {"dopant": "Sn", "codopant": "Ga", "share": 50}, "added_cations_1e14_per_cm2": {"Ga": 3.63, "Sn": 3.63}, "method": "Learned potentials made this structure. NEP89 quenched the two films, and PET-MAD relaxed them, and then, with every mass set to 25 u, melted the middle of the stack at 5000 K, held it at 3200 K for 4.5 ps, cooled it to 1400 K in 9 ps and then to 100 K, and relaxed it. r²SCAN at 500 eV (PAW, Γ point, dipole correction) then relaxed it for up to 12 steps, towards 0.12 eV/Å. Atoms tagged 0 stayed where the potentials put them, and those tagged 2 moved as one body. The undoped stacks' and crystalline oxides' values were calculated beforehand in the DFT code, with the same PAW files. A threshold shift is the vacuum step of a blank, which is the same stack with a layer of HfO₂, less this stack's.", "check_against_measurements": "This method missed its check: for six elements, differences between mean shifts were 0.32 V off, where 0.25 was allowed and predicting no change gives 0.44. That supports a large change's direction, and not its size. The other quantities are unchecked. No measured shift was compared for Ga. No measured shift was compared for Sn.", "limits": "There is no silicon channel, gate metal or fixed charge, and the layer was put at the interface by hand. The potentials have no explicit long-range electrostatics. PET-MAD's energies favour large dipoles more than r²SCAN's do, so it probably exaggerates differences between layers. The slab's free faces can set its gap. The melt's height is fixed by an assumed volume for each oxide, which the added thickness mostly repeats.", "note": "This is one small glass. Its step scatters from glass to glass by 0.6 to 1.2 V, depending on the layer, so only the mean of many is a prediction. A state's shares are as the DFT code divides it among the atoms, and another division would give other shares.", "zero_of_the_shifts": "The blank only adds HfO₂ to HfO₂, which should shift nothing, yet its vacuum step lies 0.26 ± 0.05 V from that of the stack with no layer, for an unknown cause. So the zero of these shifts is unsure by about that much, and those from the blank were mostly more negative than the measured ones.", "threshold_shift_of_all_cells_V": {"mean": 0.035, "standard_error": 0.071, "cells": 122, "mean_from_the_stack_with_no_layer": 0.296}, "left_out_of_the_mean_because": "the gap was under 0.2 eV", "r2SCAN": {"vacuum_step_hafnia_less_silica_eV": -1.013, "slab_gap_eV": 0.025, "highest_filled_state_shares": {"Si": 0.0, "O": 0.9, "Hf": 0.02, "Ga": 0.01, "Sn": 0.07}, "lowest_empty_state_shares": {"Si": 0.02, "O": 0.63, "Hf": 0.01, "Ga": 0.0, "Sn": 0.33}, "threshold_shift_V": -0.466, "largest_force_left_eV_per_angstrom": 0.113, "dopants": {"Ga": {"effective_coordination_number": 4.35, "oxygen_bond_angstrom": 1.892, "share_of_its_oxygens_on_Si": 0.28, "share_of_its_oxygens_on_Hf": 0.61}, "Sn": {"effective_coordination_number": 4.49, "oxygen_bond_angstrom": 2.008, "share_of_its_oxygens_on_Si": 0.37, "share_of_its_oxygens_on_Hf": 0.58}}, "Si_O_Si_bridges": 41, "oxygens_on_one_Si": 13, "O_O_bonds": 0}, "structure_from_the_learned_potentials": {"cell_angstrom": [10.5, 10.5, 29.0], "elements": "Si O Si O O O O O O Si O O Si O O O Si O O O Si O O O Si O O O O O Si O Si Si Si Si Si Si O O O O O Si Si O O O Si O O Si O Si Si O O Si O Si O O O O Si O O O O O Si O O Hf O O O O O O O O Hf Hf O Hf O O Hf O O O O O O O O O Hf Hf Hf Hf Hf Hf Hf O Hf O O O O O Hf Hf Hf Hf O O O Hf O O O Hf O O O Hf O O O O O Hf Hf O O O O Hf O Hf O O Ga O Ga O Sn Sn O O Ga O O O O Sn O Sn O O Ga O O O", "tags": "0010100110000100011111110000010100001110001101101101011001100100011011102112212211121121212121122212121112211112112122112222112222121221121212211111111111111111111111", "positions_angstrom": [[4.132, 8.754, 5.942], [2.688, 8.373, 5.24], [7.932, 0.417, 12.999], [7.721, 10.191, 6.304], [7.634, 9.859, 11.761], [3.812, 10.216, 6.55], [1.936, 1.716, 6.061], [4.633, 2.234, 10.281], [3.778, 9.336, 11.999], [5.612, 3.394, 6.654], [0.353, 2.418, 8.15], [10.269, 0.332, 6.657], [8.254, 7.881, 8.478], [7.764, 1.95, 12.461], [8.756, 3.938, 7.913], [3.432, 5.638, 8.36], [9.342, 2.672, 8.744], [2.312, 3.385, 9.792], [2.139, 7.23, 12.391], [7.094, 3.27, 10.388], [3.438, 7.805, 11.658], [5.067, 4.824, 10.468], [8.744, 4.409, 12.233], [1.52, 5.878, 9.815], [0.407, 1.832, 6.612], [3.043, 1.366, 8.33], [9.001, 9.326, 8.46], [4.945, 4.82, 6.231], [0.233, 7.231, 5.562], [4.599, 0.102, 16.021], [9.237, 6.753, 6.0], [3.283, 7.827, 9.999], [8.638, 3.799, 6.286], [2.546, 6.866, 8.985], [3.883, 5.871, 6.806], [1.753, 7.31, 6.088], [10.486, 9.543, 13.311], [0.732, 5.382, 15.952], [2.494, 0.92, 10.872], [9.83, 2.774, 5.785], [2.514, 5.866, 5.91], [5.71, 3.415, 8.258], [1.857, 5.464, 17.181], [1.667, 4.529, 8.884], [7.04, 8.724, 6.084], [6.047, 4.734, 12.919], [9.791, 8.464, 12.254], [8.46, 1.379, 8.266], [5.614, 3.439, 9.854], [10.415, 5.21, 19.745], [4.424, 7.41, 6.83], [8.283, 8.361, 11.605], [5.634, 8.903, 5.28], [4.743, 5.234, 12.013], [8.298, 3.092, 11.435], [9.16, 6.843, 7.623], [8.917, 5.226, 5.573], [3.105, 1.949, 9.83], [8.156, 7.669, 10.088], [3.354, 1.25, 6.762], [6.888, 8.104, 7.606], [7.461, 7.367, 12.546], [7.098, 3.296, 5.989], [4.581, 2.198, 6.25], [8.854, 0.055, 7.416], [1.0, 4.654, 7.519], [3.446, 1.012, 13.355], [1.863, 7.658, 7.707], [4.708, 6.854, 12.012], [3.413, 4.572, 12.567], [2.783, 0.099, 12.257], [8.114, 7.74, 5.338], [9.093, 1.49, 23.705], [1.604, 10.417, 19.29], [7.694, 4.958, 20.249], [6.284, 1.487, 23.756], [9.094, 4.992, 23.703], [8.365, 8.474, 20.059], [1.354, 3.238, 21.944], [3.849, 8.488, 23.706], [7.535, 1.206, 20.231], [2.34, 2.538, 15.576], [6.999, 6.675, 16.565], [10.388, 10.236, 23.332], [6.941, 10.319, 18.172], [1.686, 6.657, 18.929], [3.844, 1.494, 23.701], [3.829, 3.444, 17.619], [7.721, 1.489, 22.232], [5.5, 8.285, 16.408], [3.885, 6.738, 21.747], [10.427, 3.975, 16.159], [9.1, 8.49, 23.706], [5.249, 2.067, 19.618], [1.863, 8.213, 17.127], [3.841, 4.992, 23.707], [6.283, 4.988, 23.757], [3.879, 3.245, 21.746], [3.49, 3.285, 19.514], [5.138, 6.739, 23.332], [6.649, 9.923, 16.176], [2.473, 4.99, 22.23], [10.126, 3.227, 19.778], [8.724, 6.464, 19.354], [5.117, 6.724, 19.786], [6.604, 3.239, 21.943], [10.391, 6.739, 23.328], [9.556, 1.697, 16.989], [10.244, 9.754, 18.118], [8.386, 3.109, 18.786], [2.603, 1.484, 20.178], [9.13, 3.238, 21.749], [3.454, 4.404, 16.027], [5.628, 10.499, 19.812], [7.721, 4.989, 22.232], [8.824, 10.321, 19.413], [9.133, 10.237, 21.748], [1.034, 4.989, 23.754], [10.302, 7.186, 18.299], [3.659, 9.031, 17.183], [1.034, 1.488, 23.76], [6.29, 8.49, 23.758], [6.607, 10.238, 21.94], [5.133, 3.239, 23.33], [1.879, 8.492, 20.023], [2.021, 0.416, 17.395], [6.609, 6.74, 21.946], [5.141, 10.237, 23.33], [1.357, 10.239, 21.944], [3.884, 10.236, 21.749], [2.601, 5.114, 20.08], [9.134, 6.74, 21.746], [7.64, 5.588, 14.819], [2.476, 8.49, 22.232], [2.47, 1.489, 22.233], [8.31, 5.411, 17.449], [5.206, 4.642, 19.687], [1.36, 6.741, 21.938], [8.138, 8.412, 16.327], [10.384, 3.238, 23.332], [10.437, 1.067, 19.884], [7.726, 8.489, 22.233], [1.041, 8.487, 23.755], [3.76, 7.194, 18.449], [6.637, 3.389, 19.689], [5.586, 8.577, 20.346], [7.763, 5.704, 12.988], [1.35, 10.019, 12.642], [6.313, 4.04, 14.871], [1.495, 5.308, 12.662], [9.501, 0.332, 13.34], [1.257, 3.056, 18.603], [3.772, 1.436, 15.045], [6.711, 6.894, 18.565], [9.499, 2.756, 10.356], [4.611, 3.087, 14.874], [10.299, 6.614, 15.626], [10.348, 8.379, 16.596], [3.933, 10.033, 18.812], [0.941, 2.057, 16.856], [5.262, 5.432, 15.997], [7.338, 2.827, 15.941], [8.732, 3.472, 16.928], [0.264, 9.186, 14.845], [7.067, 0.083, 14.33], [1.886, 5.184, 14.785]]}, "structure_after_r2SCAN": {"cell_angstrom": [10.5, 10.5, 29.0], "elements": "Si O Si O O O O O O Si O O Si O O O Si O O O Si O O O Si O O O O O Si O Si Si Si Si Si Si O O O O O Si Si O O O Si O O Si O Si Si O O Si O Si O O O O Si O O O O O Si O O Hf O O O O O O O O Hf Hf O Hf O O Hf O O O O O O O O O Hf Hf Hf Hf Hf Hf Hf O Hf O O O O O Hf Hf Hf Hf O O O Hf O O O Hf O O O Hf O O O O O Hf Hf O O O O Hf O Hf O O Ga O Ga O Sn Sn O O Ga O O O O Sn O Sn O O Ga O O O", "tags": "0010100110000100011111110000010100001110001101101101011001100100011011102112212211121121212121122212121112211112112122112222112222121221121212211111111111111111111111", "positions_angstrom": [[4.132, 8.754, 5.942], [2.688, 8.373, 5.24], [7.868, 0.386, 12.932], [7.721, 10.191, 6.304], [7.573, 9.81, 11.708], [3.812, 10.216, 6.55], [1.936, 1.716, 6.061], [4.631, 2.239, 10.293], [3.774, 9.367, 11.992], [5.612, 3.394, 6.654], [0.353, 2.418, 8.15], [10.269, 0.332, 6.657], [8.254, 7.881, 8.478], [7.703, 1.931, 12.412], [8.756, 3.938, 7.913], [3.432, 5.638, 8.36], [9.342, 2.672, 8.744], [2.316, 3.372, 9.809], [2.138, 7.309, 12.396], [7.084, 3.35, 10.402], [3.459, 7.85, 11.628], [5.015, 4.852, 10.38], [8.778, 4.389, 12.249], [1.549, 5.855, 9.861], [0.407, 1.832, 6.612], [3.043, 1.366, 8.33], [9.001, 9.326, 8.46], [4.945, 4.82, 6.231], [0.233, 7.231, 5.562], [4.418, -0.011, 15.887], [9.237, 6.753, 6.0], [3.279, 7.835, 9.991], [8.638, 3.799, 6.286], [2.546, 6.866, 8.985], [3.883, 5.871, 6.806], [1.753, 7.31, 6.088], [10.417, 9.514, 13.226], [0.435, 5.249, 15.731], [2.447, 0.878, 10.805], [9.83, 2.774, 5.785], [2.514, 5.866, 5.91], [5.71, 3.415, 8.258], [1.6, 5.332, 16.91], [1.696, 4.515, 8.895], [7.04, 8.724, 6.084], [5.989, 4.686, 12.813], [9.751, 8.42, 12.176], [8.46, 1.379, 8.266], [5.607, 3.447, 9.844], [10.235, 5.069, 19.573], [4.424, 7.41, 6.83], [8.227, 8.317, 11.575], [5.634, 8.903, 5.28], [4.727, 5.249, 11.92], [8.288, 3.086, 11.43], [9.16, 6.843, 7.623], [8.917, 5.226, 5.573], [3.11, 1.932, 9.826], [8.118, 7.626, 10.071], [3.354, 1.25, 6.762], [6.888, 8.104, 7.606], [7.428, 7.316, 12.536], [7.098, 3.296, 5.989], [4.581, 2.198, 6.25], [8.854, 0.055, 7.416], [0.989, 4.689, 7.558], [3.335, 1.065, 13.265], [1.863, 7.658, 7.707], [4.691, 6.864, 11.992], [3.357, 4.61, 12.454], [2.717, 0.095, 12.207], [8.114, 7.74, 5.338], [8.841, 1.3, 23.507], [1.368, 10.235, 19.085], [7.511, 4.72, 20.036], [6.032, 1.297, 23.557], [8.842, 4.802, 23.505], [8.117, 8.304, 19.861], [1.102, 3.049, 21.746], [3.597, 8.298, 23.508], [7.275, 1.086, 20.031], [2.134, 2.461, 15.448], [6.739, 6.57, 16.439], [10.136, 10.047, 23.134], [6.706, 10.139, 18.037], [1.438, 6.5, 18.747], [3.592, 1.305, 23.503], [3.679, 3.345, 17.448], [7.469, 1.299, 22.034], [5.298, 8.162, 16.242], [3.633, 6.548, 21.548], [10.144, 3.854, 15.951], [8.848, 8.3, 23.508], [5.002, 1.863, 19.392], [1.612, 8.076, 16.988], [3.589, 4.802, 23.509], [6.031, 4.798, 23.558], [3.627, 3.056, 21.548], [3.286, 3.095, 19.338], [4.886, 6.549, 23.134], [6.453, 9.817, 16.044], [2.221, 4.8, 22.032], [9.958, 3.071, 19.649], [8.518, 6.301, 19.229], [4.803, 6.485, 19.624], [6.352, 3.049, 21.745], [10.139, 6.549, 23.13], [9.318, 1.501, 16.622], [9.998, 9.616, 17.975], [8.278, 2.892, 18.591], [2.359, 1.306, 19.97], [8.878, 3.048, 21.551], [3.222, 4.307, 15.909], [5.342, 10.299, 19.646], [7.469, 4.799, 22.034], [8.58, 10.169, 19.287], [8.881, 10.047, 21.55], [0.782, 4.8, 23.555], [10.052, 7.017, 18.096], [3.435, 8.846, 16.992], [0.782, 1.298, 23.561], [6.038, 8.3, 23.56], [6.355, 10.048, 21.742], [4.882, 3.049, 23.132], [1.634, 8.297, 19.833], [1.784, 0.277, 17.194], [6.357, 6.55, 21.747], [4.889, 10.047, 23.132], [1.105, 10.049, 21.746], [3.632, 10.046, 21.551], [2.418, 4.957, 19.86], [8.882, 6.55, 21.548], [7.479, 5.453, 14.78], [2.224, 8.3, 22.034], [2.218, 1.3, 22.035], [8.063, 5.27, 17.332], [5.027, 4.422, 19.548], [1.108, 6.551, 21.74], [7.918, 8.28, 16.184], [10.132, 3.048, 23.134], [10.211, 0.93, 19.702], [7.474, 8.299, 22.035], [0.789, 8.298, 23.557], [3.525, 6.996, 18.216], [6.454, 3.134, 19.52], [5.33, 8.351, 20.132], [7.723, 5.653, 12.986], [1.311, 9.958, 12.592], [6.101, 3.954, 14.763], [1.557, 5.426, 12.527], [9.453, 0.317, 13.215], [1.038, 2.92, 18.387], [3.607, 1.373, 14.991], [6.462, 6.685, 18.444], [9.488, 2.753, 10.356], [4.39, 3.042, 14.7], [10.068, 6.522, 15.385], [10.092, 8.254, 16.444], [3.659, 9.829, 18.629], [0.704, 1.897, 16.669], [5.021, 5.366, 15.82], [7.031, 2.708, 15.868], [8.505, 3.298, 16.757], [0.122, 9.122, 14.756], [6.998, 0.041, 14.247], [1.571, 5.033, 14.511]]}, "run_times": ["melt and quench of 2 cells with the learned potential PET-MAD, 64 runs (166 atoms): 2,485 to 5,979 s each on 4 vCPUs (AMD EPYC, Intel Xeon).", "r²SCAN relaxation, 128 runs (166 atoms): 150 to 1,558 s each on 16 vCPUs (AMD EPYC, Intel Xeon).", "HSE06 single point, 4 runs (166 atoms): 434 to 637 s each on 16 vCPUs (AMD EPYC)."]}